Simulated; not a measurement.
{"material": "amorphous SiO₂/largely crystalline HfO₂ with an oxide layer of 75% Lu and 25% Ba", "family": "dipole layers between amorphous silica and largely crystalline hafnia", "design": {"dopant": "Lu", "codopant": "Ba", "share": 25}, "added_cations_1e14_per_cm2": {"Ba": 1.81, "Lu": 5.44}, "method": "Learned potentials made this structure. NEP89 quenched the two films, and PET-MAD relaxed them, and then, with every mass set to 25 u, melted the middle of the stack at 5000 K, held it at 3200 K for 4.5 ps, cooled it to 1400 K in 9 ps and then to 100 K, and relaxed it. r²SCAN at 500 eV (PAW, Γ point, dipole correction) then relaxed it for up to 12 steps, towards 0.12 eV/Å. Atoms tagged 0 stayed where the potentials put them, and those tagged 2 moved as one body. The undoped stacks' and crystalline oxides' values were calculated beforehand in the DFT code, with the same PAW files. A threshold shift is the vacuum step of a blank, which is the same stack with a layer of HfO₂, less this stack's.", "check_against_measurements": "This method missed its check: for six elements, differences between mean shifts were 0.32 V off, where 0.25 was allowed and predicting no change gives 0.44. That supports a large change's direction, and not its size. The other quantities are unchecked. No measured shift was compared for Ba. No measured shift was compared for Lu.", "limits": "There is no silicon channel, gate metal or fixed charge, and the layer was put at the interface by hand. The potentials have no explicit long-range electrostatics. PET-MAD's energies favour large dipoles more than r²SCAN's do, so it probably exaggerates differences between layers. The slab's free faces can set its gap. The melt's height is fixed by an assumed volume for each oxide, which the added thickness mostly repeats.", "note": "This is one small glass. Its step scatters from glass to glass by 0.6 to 1.2 V, depending on the layer, so only the mean of many is a prediction. A state's shares are as the DFT code divides it among the atoms, and another division would give other shares.", "zero_of_the_shifts": "The blank only adds HfO₂ to HfO₂, which should shift nothing, yet its vacuum step lies 0.26 ± 0.05 V from that of the stack with no layer, for an unknown cause. So the zero of these shifts is unsure by about that much, and those from the blank were mostly more negative than the measured ones.", "threshold_shift_of_all_cells_V": {"mean": -0.548, "standard_error": 0.073, "cells": 128, "mean_from_the_stack_with_no_layer": -0.284}, "r2SCAN": {"vacuum_step_hafnia_less_silica_eV": -0.909, "slab_gap_eV": 4.077, "highest_filled_state_shares": {"Si": 0.0, "O": 0.93, "Hf": 0.04, "Lu": 0.03, "Ba": 0.0}, "lowest_empty_state_shares": {"Si": 0.09, "O": 0.67, "Hf": 0.04, "Lu": 0.14, "Ba": 0.06}, "threshold_shift_V": -1.024, "largest_force_left_eV_per_angstrom": 0.109, "dopants": {"Ba": {"effective_coordination_number": 4.96, "oxygen_bond_angstrom": 2.761, "share_of_its_oxygens_on_Si": 0.3, "share_of_its_oxygens_on_Hf": 0.7}, "Lu": {"effective_coordination_number": 5.02, "oxygen_bond_angstrom": 2.176, "share_of_its_oxygens_on_Si": 0.43, "share_of_its_oxygens_on_Hf": 0.52}}, "Si_O_Si_bridges": 44, "oxygens_on_one_Si": 8, "O_O_bonds": 0}, "structure_from_the_learned_potentials": {"cell_angstrom": [10.5, 10.5, 29.0], "elements": "Si O O O O Si Si O O O Si O Si O O Si Si O Si Si O O O O O O O Si O O Si O O O O O O O Si O Si Si O O Si O Si O O O O Si O O O O Si O O O Si O O Si O O Si O O Si Si Si O Hf Hf O O O O O O O O Hf O Hf O O O O O Hf O Hf O Hf O O O O O Hf Hf O O Hf Hf O O O O O Hf Hf O O O O Hf Hf O O O O Hf Hf O O O O Hf Hf O O Hf Hf O Hf Hf O O O Hf O Lu O O Ba Ba Lu O Lu O O Lu O O Lu O O O Lu O", "tags": "0000010110110111001010101011001011000011011001010110110111100001101001002212221211111122212121211221211122121112221111221221121112222221122122111111111111111111111", "positions_angstrom": [[2.89, 8.423, 5.692], [7.888, 6.806, 6.04], [8.286, 2.009, 7.019], [9.665, 8.575, 5.544], [4.387, 8.602, 5.117], [7.103, 9.46, 13.029], [6.776, 9.222, 8.574], [4.173, 3.406, 9.688], [8.252, 3.751, 12.425], [8.072, 8.752, 7.71], [0.465, 9.899, 12.384], [9.807, 4.622, 10.409], [1.938, 3.24, 6.759], [6.237, 8.018, 9.496], [5.659, 8.694, 13.1], [8.896, 5.807, 9.807], [1.843, 8.073, 8.233], [3.144, 2.26, 6.28], [9.131, 7.578, 11.943], [1.388, 6.0, 6.234], [6.293, 2.193, 10.437], [4.971, 0.527, 5.527], [1.919, 9.102, 12.226], [1.742, 9.541, 5.335], [7.461, 5.634, 10.675], [8.966, 5.626, 8.229], [9.468, 7.224, 10.388], [7.603, 5.229, 12.324], [0.643, 9.047, 7.692], [0.4, 2.81, 6.455], [0.317, 1.285, 10.071], [2.182, 4.626, 5.996], [0.339, 4.06, 12.746], [4.797, 0.098, 10.993], [7.006, 9.18, 5.282], [5.868, 2.868, 5.971], [1.496, 6.551, 7.765], [10.315, 5.756, 5.936], [2.22, 7.702, 11.354], [7.114, 10.48, 9.53], [8.16, 8.385, 6.115], [6.291, 0.616, 10.797], [7.09, 0.36, 12.2], [10.125, 0.452, 6.064], [8.85, 5.644, 6.605], [1.865, 1.814, 10.217], [0.329, 9.528, 6.154], [2.042, 8.111, 9.81], [4.987, 1.571, 8.031], [6.204, 5.663, 12.913], [2.249, 4.284, 11.008], [9.874, 1.693, 7.036], [0.202, 10.357, 10.842], [3.744, 7.502, 11.767], [2.157, 7.042, 5.257], [7.711, 8.36, 11.917], [1.691, 4.977, 12.371], [9.857, 2.165, 11.039], [8.851, 6.222, 12.816], [5.635, 9.435, 7.447], [4.702, 1.822, 6.438], [6.578, 3.609, 8.333], [3.113, 8.473, 7.309], [9.694, 3.613, 11.667], [7.835, 9.614, 14.4], [1.97, 3.516, 8.344], [2.572, 3.247, 9.817], [10.328, 1.296, 8.521], [8.047, 4.34, 6.141], [5.5, 2.686, 9.125], [7.188, 3.207, 6.863], [5.518, 9.542, 5.833], [3.493, 2.065, 22.056], [10.492, 0.595, 23.449], [1.78, 7.376, 18.482], [6.988, 2.064, 22.06], [5.237, 4.552, 23.825], [5.243, 6.993, 23.876], [3.534, 6.237, 18.037], [5.244, 9.802, 23.822], [3.43, 8.739, 18.401], [5.243, 8.308, 16.516], [7.067, 8.724, 18.417], [3.458, 10.143, 19.791], [0.024, 8.723, 18.33], [10.468, 4.578, 19.713], [10.489, 4.592, 21.868], [10.487, 7.316, 22.063], [10.498, 9.844, 21.864], [10.433, 2.947, 18.376], [1.745, 9.799, 23.819], [5.26, 7.454, 18.517], [3.49, 4.593, 21.87], [3.482, 4.821, 19.697], [10.49, 2.067, 22.062], [7.036, 4.787, 19.722], [1.731, 8.69, 20.238], [3.491, 7.314, 22.066], [8.738, 4.552, 23.824], [8.79, 5.896, 19.949], [6.995, 7.312, 22.057], [1.908, 2.223, 17.995], [8.732, 7.35, 18.528], [1.746, 5.914, 19.9], [1.745, 1.74, 23.872], [3.493, 0.594, 23.447], [5.262, 2.167, 18.586], [8.736, 6.996, 23.883], [6.985, 6.235, 18.169], [8.836, 0.694, 19.452], [9.091, 2.995, 16.024], [3.497, 9.838, 21.865], [6.991, 5.846, 23.452], [8.739, 3.182, 22.351], [5.256, 3.411, 20.213], [1.772, 8.004, 16.373], [3.628, 3.42, 18.161], [0.004, 6.069, 18.071], [6.99, 0.597, 23.451], [8.74, 8.432, 22.348], [9.152, 0.433, 16.599], [1.738, 4.548, 23.824], [8.744, 9.805, 23.816], [5.238, 8.713, 20.193], [8.582, 2.122, 17.761], [1.74, 8.43, 22.348], [8.765, 8.704, 20.241], [8.691, 3.45, 20.228], [1.64, 0.699, 19.545], [5.238, 1.745, 23.878], [5.24, 3.184, 22.35], [5.244, 8.43, 22.349], [1.734, 6.991, 23.878], [6.991, 9.842, 21.867], [10.486, 5.844, 23.454], [7.044, 10.16, 19.774], [1.805, 3.415, 20.099], [1.741, 3.182, 22.348], [3.488, 5.844, 23.456], [3.703, 0.874, 17.972], [8.738, 1.745, 23.878], [6.992, 4.59, 21.869], [10.49, 10.065, 19.836], [6.929, 3.366, 18.174], [3.258, 9.774, 16.425], [1.264, 6.494, 11.831], [10.078, 8.582, 12.738], [4.348, 6.22, 15.035], [0.036, 5.126, 15.633], [10.442, 9.189, 16.268], [6.722, 0.805, 17.837], [0.138, 1.66, 15.355], [5.267, 0.748, 20.032], [5.228, 5.92, 19.944], [3.922, 9.831, 12.712], [2.506, 5.136, 13.708], [0.437, 0.413, 13.595], [7.137, 9.485, 16.387], [1.502, 3.031, 16.203], [8.752, 7.935, 16.522], [3.777, 10.478, 14.589], [5.785, 7.266, 11.315], [1.334, 0.428, 16.692]]}, "structure_after_r2SCAN": {"cell_angstrom": [10.5, 10.5, 29.0], "elements": "Si O O O O Si Si O O O Si O Si O O Si Si O Si Si O O O O O O O Si O O Si O O O O O O O Si O Si Si O O Si O Si O O O O Si O O O O Si O O O Si O O Si O O Si O O Si Si Si O Hf Hf O O O O O O O O Hf O Hf O O O O O Hf O Hf O Hf O O O O O Hf Hf O O Hf Hf O O O O O Hf Hf O O O O Hf Hf O O O O Hf Hf O O O O Hf Hf O O Hf Hf O Hf Hf O O O Hf O Lu O O Ba Ba Lu O Lu O O Lu O O Lu O O O Lu O", "tags": "0000010110110111001010101011001011000011011001010110110111100001101001002212221211111122212121211221211122121112221111221221121112222221122122111111111111111111111", "positions_angstrom": [[2.89, 8.423, 5.692], [7.888, 6.806, 6.04], [8.286, 2.009, 7.019], [9.665, 8.575, 5.544], [4.387, 8.602, 5.117], [7.189, 9.429, 12.882], [6.776, 9.222, 8.574], [4.194, 3.408, 9.646], [8.358, 3.701, 12.422], [8.072, 8.752, 7.71], [0.645, 9.789, 12.357], [9.896, 4.528, 10.373], [1.938, 3.24, 6.759], [6.259, 8.033, 9.504], [5.749, 8.648, 12.954], [8.994, 5.742, 9.805], [1.843, 8.073, 8.233], [3.144, 2.26, 6.28], [9.239, 7.537, 11.902], [1.388, 6.0, 6.234], [6.327, 2.223, 10.422], [4.971, 0.527, 5.527], [2.082, 8.971, 12.196], [1.742, 9.541, 5.335], [7.567, 5.572, 10.672], [8.966, 5.626, 8.229], [9.586, 7.152, 10.359], [7.716, 5.178, 12.327], [0.643, 9.047, 7.692], [0.4, 2.81, 6.455], [0.375, 1.232, 10.056], [2.182, 4.626, 5.996], [0.456, 3.982, 12.726], [4.794, 0.146, 10.819], [7.006, 9.18, 5.282], [5.868, 2.868, 5.971], [1.496, 6.551, 7.765], [10.315, 5.756, 5.936], [2.324, 7.59, 11.292], [7.146, 10.52, 9.449], [8.16, 8.385, 6.115], [6.307, 0.635, 10.704], [7.077, 0.336, 12.093], [10.125, 0.452, 6.064], [8.85, 5.644, 6.605], [1.92, 1.774, 10.173], [0.329, 9.528, 6.154], [2.072, 8.111, 9.796], [4.987, 1.571, 8.031], [6.319, 5.594, 12.914], [2.332, 4.231, 10.998], [9.874, 1.693, 7.036], [0.338, 10.302, 10.84], [3.837, 7.285, 11.618], [2.157, 7.042, 5.257], [7.834, 8.33, 11.805], [1.778, 4.944, 12.335], [9.935, 2.082, 11.068], [8.959, 6.189, 12.792], [5.635, 9.435, 7.447], [4.702, 1.822, 6.438], [6.578, 3.609, 8.333], [3.113, 8.473, 7.309], [9.788, 3.547, 11.66], [8.046, 9.647, 14.155], [1.97, 3.516, 8.344], [2.606, 3.215, 9.79], [10.328, 1.296, 8.521], [8.047, 4.34, 6.141], [5.515, 2.683, 9.113], [7.188, 3.207, 6.863], [5.518, 9.542, 5.833], [4.239, 2.158, 21.777], [11.238, 0.687, 23.17], [2.502, 7.485, 18.244], [7.734, 2.157, 21.782], [5.984, 4.645, 23.547], [5.99, 7.086, 23.598], [4.256, 6.342, 17.749], [5.99, 9.894, 23.543], [4.134, 8.833, 18.18], [5.927, 8.532, 16.311], [7.824, 8.809, 18.18], [4.193, 10.265, 19.537], [0.785, 8.824, 18.046], [11.214, 4.676, 19.44], [11.236, 4.685, 21.59], [11.233, 7.408, 21.785], [11.244, 9.936, 21.586], [11.167, 3.012, 18.153], [2.491, 9.891, 23.541], [6.004, 7.589, 18.236], [4.236, 4.686, 21.592], [4.228, 4.926, 19.42], [11.237, 2.16, 21.784], [7.765, 4.907, 19.445], [2.445, 8.781, 19.977], [4.237, 7.406, 21.788], [9.485, 4.645, 23.546], [9.534, 5.997, 19.684], [7.741, 7.404, 21.779], [2.64, 2.346, 17.727], [9.492, 7.464, 18.282], [2.491, 6.025, 19.636], [2.491, 1.833, 23.594], [4.24, 0.687, 23.168], [5.99, 2.281, 18.338], [9.483, 7.089, 23.605], [7.743, 6.345, 17.895], [9.572, 0.775, 19.226], [9.736, 3.098, 15.857], [4.243, 9.931, 21.587], [7.737, 5.938, 23.174], [9.485, 3.275, 22.072], [5.988, 3.532, 19.944], [2.561, 8.123, 16.072], [4.384, 3.536, 17.88], [0.738, 6.161, 17.822], [7.736, 0.689, 23.173], [9.486, 8.525, 22.07], [9.844, 0.524, 16.375], [2.484, 4.641, 23.546], [9.491, 9.898, 23.538], [5.994, 8.833, 19.909], [9.289, 2.232, 17.61], [2.486, 8.522, 22.07], [9.535, 8.789, 19.971], [9.41, 3.537, 19.913], [2.39, 0.8, 19.309], [5.985, 1.838, 23.6], [5.986, 3.277, 22.072], [5.99, 8.523, 22.071], [2.481, 7.083, 23.6], [7.737, 9.934, 21.589], [11.232, 5.937, 23.176], [7.764, 10.261, 19.529], [2.561, 3.526, 19.813], [2.488, 3.275, 22.07], [4.234, 5.936, 23.177], [4.454, 0.974, 17.713], [9.485, 1.838, 23.599], [7.738, 4.682, 21.591], [11.247, 10.164, 19.565], [7.642, 3.483, 17.911], [4.031, 9.889, 16.195], [1.306, 6.425, 11.754], [10.219, 8.506, 12.693], [4.531, 6.2, 15.023], [0.343, 5.333, 15.42], [11.226, 9.338, 15.951], [7.46, 0.911, 17.638], [0.81, 1.835, 15.167], [5.996, 0.869, 19.797], [5.961, 6.044, 19.656], [4.053, 9.848, 12.574], [2.583, 5.178, 13.663], [0.786, 0.228, 13.626], [7.932, 9.646, 16.203], [2.183, 3.206, 15.998], [9.534, 8.051, 16.236], [4.144, 10.728, 14.327], [5.884, 7.151, 11.282], [2.038, 0.582, 16.505]]}, "run_times": ["melt and quench of 2 cells with the learned potential PET-MAD, 64 runs (163 atoms): 1,997 to 6,034 s each on 4 vCPUs (AMD EPYC, Intel Xeon).", "r²SCAN relaxation, 128 runs (163 atoms): 150 to 2,032 s each on 16 vCPUs (AMD EPYC, Intel Xeon).", "HSE06 single point, 4 runs (163 atoms): 460 to 1,134 s each on 16 vCPUs (AMD EPYC, Intel Xeon)."]}